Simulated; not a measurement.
{"formula": "Co2PdAl3", "space_group": "P4/mmm", "property": "relaxed structure and formation energy", "method": {"name": "r²SCAN", "program": "dft", "known_error": "On magnetic metals in our tests, it missed measured formation enthalpies by 0.08 eV per atom and volumes by 2% on average. Its competing phases and elements may have used any of our builds. Put on one zero, their energies agreed within 0.13 meV per atom in nine of ten, but about one magnetic run in fifty ended in another state."}, "notes": ["A learned potential took the relaxation's first steps, and DFT finished it. No distortion of lower symmetry was looked for, except any that an order of spins or orbitals brings, so the crystal may be unstable against one.", "The hull is built from a list of measured and predicted phases of these elements, in the same method. Most of those were relaxed by a learned potential and then loosely by DFT, which in a few left the potential's cell as it was.", "In our tests the cohesive energies of 22 transition metals missed by 0.4 eV per atom on average, and a compound carries its elements' errors in proportion.", "The states at the Fermi level are averaged over about 0.1 eV.", "A label such as Al1 counts that element's sites, in the structure's order.", "The formation energy is relative to ferromagnetic fcc Co (lower in r²SCAN than its usual form), fcc Pd (ferromagnetic in r²SCAN, unlike the real metal; the moments lower that metal by about 10 meV per Pd atom) and fcc Al.", "Our list of phases has no other structure of this formula, so none was compared.", "r²SCAN puts the magnetic metals Cr, Fe and Co too low in energy beside many of their compounds, so one that has been made can seem unstable, most of all where that element is among its competing phases. In our tests, the formation energies of CoSb, Co₂P, Zr₂Co, HfCo₂, FeGe, FeSi and Cr₃Si lay about 0.1 to 0.2 eV per atom above measured ones, but those of Pt's alloys with Cr or Fe (CrPt₃, FePt, FePt₃ and Fe₃Pt) lay about as far below.", "r²SCAN can give a metal moments that are too large, or that the real one lacks, and can choose the wrong order."], "caution": "Some of these results are doubtful; see the notes after them.", "values": {"formation_energy_eV_per_atom": -0.643, "energy_above_hull_meV_per_atom": 24, "cohesive_energy_eV_per_atom": 4.7, "band_gap_eV": 0.0, "states_at_fermi_level_per_eV_per_atom": 0.31, "unenhanced_sommerfeld_coefficient_mJ_per_K2_per_mol_of_atoms": 0.72, "density_g_per_cm3": 6.81, "volume_Å3_per_atom": 12.41, "magnetic_order": "antiferromagnetic", "kind_of_order_is_decided_in_this_method": true, "net_moment_μB_per_formula_unit": 0.0, "dimensions_of_bonding": 3, "is_polar": false, "nearest_neighbours_Å": {"Co–Al": 2.46, "Pd–Al": 2.63}, "neighbours": {"Co": "8 Al (4 at 2.46 and 4 at 2.50 Å), 5 Co (1 at 2.86 and 4 at 2.90 Å) and 1 Pd at 3.00 Å", "Pd": "8 Al at 2.63 Å, 4 Pd at 2.90 Å and 2 Co at 3.00 Å", "Al1": "8 Co at 2.50 Å and 6 Al (2 at 2.78 and 4 at 2.90 Å)", "Al2": "4 Co at 2.46 Å, 4 Pd at 2.63 Å and 5 Al (1 at 2.78 and 4 at 2.90 Å)"}, "lowest_mixture_of_other_formulas": [{"formula": "CoAl", "space_group": "Pm-3m", "share_of_atoms": 0.667, "formation_energy_eV_per_atom": -0.537, "structure_is_from": "the Materials Project"}, {"formula": "PdAl", "space_group": "P2_13", "share_of_atoms": 0.333, "formation_energy_eV_per_atom": -0.926, "structure_is_from": "the Materials Project"}], "energy_above_that_mixture_meV_per_atom": 24}, "structure": {"cell": {"a": 2.901, "c": 8.849}, "sites": [["Co", "2g", 0, 0, 0.3386], ["Pd", "1a", 0, 0, 0], ["Al", "1d", 0.5, 0.5, 0.5], ["Al", "2h", 0.5, 0.5, 0.1861]], "relaxed_in": "r²SCAN", "before_relaxation": {"source": "a calculated one from the Alexandria database", "space_group": "P4/mmm", "cell": {"a": 2.835, "c": 9.41}, "sites": [["Co", "2g", 0, 0, 0.3445], ["Pd", "1a", 0, 0, 0], ["Al", "1d", 0.5, 0.5, 0.5], ["Al", "2h", 0.5, 0.5, 0.1893]]}}, "notes_on_the_results": {"notes": ["In its magnetic order, a distortion strains the crystal by up to 1.4%, which is averaged out in the structure that is given."]}, "run_times": {"relaxation_and_ground_state": ["The learned potential PET-OMat, first guess at the structure, which DFT may not use (6 atoms): 7 s on 4 vCPUs (AMD EPYC).", "r²SCAN single point, 28 runs: from 6 s (6 atoms, 484 k-points, light settings) to 43 s (12 atoms, 256 k-points, spin-polarised, light settings) on 4 vCPUs (Intel Xeon), summing to 9.4 min.", "r²SCAN single point, 2 runs (12 atoms, 784 k-points, spin-polarised): 8 to 22 s each on 16 vCPUs.", "r²SCAN relaxation, 3 runs (6 atoms, spin-polarised): from 18 s (486 k-points, 5 steps) to 31 s (484 k-points, 6 steps) on 4 vCPUs (Intel Xeon), summing to 74 s.", "r²SCAN relaxation, 3 runs (spin-polarised): from 18 s (12 atoms, 784 k-points, 5 steps) to 20 s (12 atoms, 270 k-points, 8 steps) on 16 vCPUs, summing to 56 s.", "r²SCAN single point (12 atoms, 216 k-points, spin-polarised, light settings): 56 s on 4 vCPUs (Intel Xeon).", "r²SCAN single point with band energies (12 atoms, 784 k-points, bands at 275 k-points, spin-polarised): 27 s on 16 vCPUs (Intel Xeon).", "Together these used 77 vCPU-minutes."]}}